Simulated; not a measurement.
{"property": "how strain changes a hop's barrier", "host": "zinc-blende GaP", "formula": "GaP", "defect": "an interstitial Zr", "symbol": "Zr_i", "method": "Plane-wave PAW DFT, in a supercell of 256 sites with one k-point away from Γ, Gaussian smearing of 0.01 eV and no symmetry, at 0 K and without vibrations, dispersion or spin–orbit coupling. The starts are the lowest form and the highest saddle of the lowest path for long-range travel that a search with elastic bands had found in r²SCAN, without strain and with an older build. r²SCAN relaxed the atoms to 0.005 eV/Å without strain, and to 0.01 at each strain of the series. The saddle, to twice those forces, came from a minimum-mode search that tested its curvature and order once but not its ends, and was mostly followed by relaxations across that mode and our own Newton steps along it. HSE06 and PBEsol each moved the atoms again, without strain. Each method has its own lattice and elastic constants, and its cutoff's middle is 450 eV in r²SCAN, 390 eV in HSE06 and 390 eV in PBEsol. Each relaxed cell was searched for lower electronic states, with an open shell's net spin held. A strained one starts from the unstrained structure and magnetic order, so another form may come lower under strain. Dipoles come from the stress less the perfect supercell's, averaged over the defect's own symmetry.", "known_error": "This kind missed its check against measurements. The main methods missed five measured migration volumes, all small, by 93% of their mean size on average. Only one was in a host with a gap, germanium, where r²SCAN has the right sign but over twice the size. No saddle's anisotropy was checked. A migration volume can depend on the supercell's size, mostly in oxides and Ge. In r²SCAN a larger supercell changed 13 of 77 migration volumes by over 10% and 0.5 Å³, with a median of 19% among those. Ten of them were among the 32 in oxides, and two among the five in Ge.", "definitions": "Strain and stress are positive in tension. The conventional cell's a lies along x and its b in the plane of x and y, and tensors are listed as xx, yy, zz, yz, xz and xy. The elastic dipole is minus the formation energy's slope in the strain, with the atoms' chemical potentials fixed. The relaxation volume is that energy's slope in the pressure, where 1 Å³ is 6.24 meV/GPa. It's the crystal's change of volume at a fixed number of sites. An atom's listed neighbours are only its nearest, and may leave out bonds that are over about a tenth longer. The barrier is the saddle's energy over the lowest form's, which needn't lie beside it, and leaves out the defect's formation. The migration dipole is the saddle's less the mean over the lowest form's orientations, and a positive migration volume means that pressure raises the barrier. Under biaxial strain the crystal is a film on the named plane with a free face, and under uniaxial stress a bar along the named direction with free sides, both by linear elasticity. Slopes are for the printed orientation under each equivalent plane or direction. The series takes at each sign the one that lowers the energy most, as if the defect could turn, and does so for the form and the saddle separately, so it gives the easiest copy of this hop, which needn't be enough for long-range travel. The barrier's slopes hold only while a strain splits the lowest form's orientations by less than kT.", "notes": ["This charge needn't be the stable one at a given Fermi level."], "host_crystal": {"space_group": "F-43m", "a_b_c_Å": {"r²SCAN": [5.452, 5.452, 5.452], "HSE06": [5.465, 5.465, 5.465], "PBEsol": [5.438, 5.438, 5.438]}, "volume_per_atom_Å3": {"r²SCAN": 20.26, "HSE06": 20.4, "PBEsol": 20.1}, "bulk_modulus_GPa": {"r²SCAN": 88, "HSE06": 88, "PBEsol": 85}, "elastic_constants_in_r²SCAN_GPa": {"C11": 142, "C12": 61, "C44": 73}, "band_gap_eV": {"r²SCAN": 1.85, "HSE06": 2.27, "PBEsol": 1.46}, "gap_under_pressure_meV_per_GPa": {"r²SCAN": -19.1, "HSE06": -20.1, "PBEsol": -21.1}}, "lowest_form": {"charge": 0, "net_spin_μB": 2, "structure_in_r²SCAN": {"point_group_within_0.04_Å": "3m", "in_words": "One Zr lies between the sites, with 4 Ga at 2.51 to 2.65 Å and 6 P at 2.78 to 2.79 Å. The largest moments, in μB, are 0.83 on Zr, 0.11 on P, 0.11 on P and 0.11 on P.", "nearest_atoms_Å": ["Zr 0.00 0.00 0.00", "Ga 1.45 -1.45 1.45", "Ga -1.55 1.55 1.50", "Ga -1.55 -1.50 -1.55", "Ga 1.49 1.55 -1.55", "P 2.78 0.13 -0.13", "P -0.13 0.13 2.78", "P -0.05 0.05 -2.79", "P -0.13 -2.78 -0.13", "P -2.79 0.05 -0.05", "P -0.05 2.79 -0.05"]}, "Bader_charges_and_volumes_in_r²SCAN": "Zr +1.23 e and 15.1 Å³; the perfect host's Ga +0.92 e and 14.7 Å³; the perfect host's P -0.92 e and 25.8 Å³", "elastic_dipole_eV": {"r²SCAN": [10.9, 10.9, 10.9, 1.0, -1.0, 1.0], "HSE06": [10.4, 10.4, 10.4, 1.0, -1.0, 1.0], "PBEsol": [9.0, 9.0, 9.0, 0.7, -0.7, 0.7]}, "relaxation_volume_Å3": {"r²SCAN": 20.0, "HSE06": 19.1, "PBEsol": 17.0}}, "saddle": {"charge": 0, "net_spin_μB": 2, "structure_in_r²SCAN": {"point_group_within_0.04_Å": "1", "in_words": "One Zr has 3 P at 2.49 to 2.63 Å, 1 Ga at 2.61 Å and 2 Ga at 3.10 to 3.20 Å, and lies 1.02 Å from a site of Ga, which in the perfect crystal has 4 neighbours at a mean 2.36 Å. One Ga lies between the sites, with 1 P at 2.50 Å, 1 Zr at 2.61 Å, 3 Ga at 2.61 to 2.72 Å and 2 P at 2.67 to 2.73 Å. The host's other largest moves are P by 0.43 Å and P by 0.35 Å. The largest moments, in μB, are 0.93 on Zr and 0.18 on Ga.", "nearest_atoms_Å": ["Ga 0.84 0.93 0.35", "Zr -0.84 -0.93 -0.35", "P -1.87 -1.72 -2.48", "P 0.96 1.09 -2.13", "P 1.32 -1.72 0.76", "Ga 2.45 2.58 -0.87", "P -1.78 1.31 0.67", "Ga -0.34 2.65 2.04", "Ga 2.60 -0.21 2.08", "Ga -3.13 -2.96 -0.90", "Ga -0.24 -2.96 2.05"]}, "Bader_charges_and_volumes_in_r²SCAN": "Zr +1.44 e and 17.5 Å³; Ga +0.29 e and 15.3 Å³", "elastic_dipole_eV": {"r²SCAN": [14.4, 12.3, 14.5, 2.2, 4.0, -2.8], "HSE06": [14.6, 12.1, 14.5, 1.9, 3.7, -2.4], "PBEsol": [11.7, 9.5, 11.9, 2.0, 3.7, -4.0]}, "relaxation_volume_Å3": {"r²SCAN": 25.1, "HSE06": 25.1, "PBEsol": 20.8}}, "hop": {"largest_moves_between_its_ends": "Ga by (1.3, 1.3, 1.5) Å and Zr by (1.2, 1.2, -1.4) Å", "barrier_eV": {"r²SCAN": 1.47, "HSE06": 1.5, "PBEsol": 1.47}, "migration_dipole_eV": {"r²SCAN": [3.5, 1.4, 3.6, 2.2, 4.0, -2.8], "HSE06": [4.2, 1.7, 4.0, 1.9, 3.7, -2.4], "PBEsol": [2.7, 0.5, 2.8, 2.0, 3.7, -4.0]}, "migration_volume_Å3": {"r²SCAN": 5.1, "HSE06": 6.0, "PBEsol": 3.8}, "slopes_of_the_barrier": {"meV_per_%_of_biaxial_strain": {"(0 0 1)": {"r²SCAN": -17, "HSE06": -24, "PBEsol": -6}, "(0 1 0)": {"r²SCAN": -59, "HSE06": -67, "PBEsol": -51}, "(1 0 0)": {"r²SCAN": -20, "HSE06": -21, "PBEsol": -10}}, "meV_per_%_of_strain_under_uniaxial_stress": {"[1 1 0]": {"r²SCAN": 20, "HSE06": 13, "PBEsol": 38}, "[1 -1 0]": {"r²SCAN": -37, "HSE06": -36, "PBEsol": -44}, "[1 0 -1]": {"r²SCAN": 11, "HSE06": 5, "PBEsol": 13}, "[0 1 1]": {"r²SCAN": -32, "HSE06": -29, "PBEsol": -26}, "[0 1 -1]": {"r²SCAN": 13, "HSE06": 9, "PBEsol": 16}, "[1 0 1]": {"r²SCAN": -70, "HSE06": -71, "PBEsol": -63}}}, "classical_rates_with_an_assumed_prefactor_of_1e13_per_s": {"at_400_°C": {"log10_of_hops_per_s": {"r²SCAN": 2.0, "HSE06": 1.8, "PBEsol": 2.0}, "factor_at_1_GPa_of_pressure": {"r²SCAN": 0.58, "HSE06": 0.52, "PBEsol": 0.67}, "range_of_the_methods_in_decades": 0.3}}}, "agreement_of_the_methods": "Each of the defect's volumes and slopes has 3 methods. Of the 12 that aren't close to zero, they agree on every sign, and their range is a median 31% of the largest size.", "series_in_r²SCAN": {"hydrostatic_pressure": {"volume_change_%": [-1.5, 0.0, 1.5], "pressure_GPa": [1.36, 0.0, -1.27], "lowest_form": {"change_in_formation_energy_meV": [166, 0, -162], "mean_distance_from_Zr_to_its_4_nearest_Ga_Å": [2.604, 2.617, 2.63]}, "saddle": {"change_in_formation_energy_meV": [207, 0, -206], "mean_distance_from_Zr_to_its_3_nearest_P_Å": [2.552, 2.558, 2.565]}, "barrier_eV": [1.513, 1.473, 1.43]}, "biaxial_strain_on_(0 0 1)_unless_another_is_named": {"strain_%": [-2.0, -1.0, 0.0, 1.0, 2.0], "stress_GPa": [-3.24, -1.57, 0.0, 1.46, 2.83], "volume_change_per_unit_strain": 1.15, "lowest_form": {"change_in_formation_energy_meV": [207, 112, 0, -137, -292], "mean_distance_from_Zr_to_its_4_nearest_Ga_Å": [2.596, 2.603, 2.617, 2.624, 2.63]}, "saddle": {"plane": ["(0 0 1)", "(0 0 1)", null, "(0 1 0)", "(0 1 0)"], "change_in_formation_energy_meV": [253, 136, 0, -194, -402], "mean_distance_from_Zr_to_its_3_nearest_P_Å": [2.552, 2.555, 2.558, 2.565, 2.571]}, "barrier_eV": [1.518, 1.496, 1.473, 1.416, 1.362]}, "uniaxial_stress_along_[1 1 0]_unless_another_is_named": {"strain_%": [-1.0, 0.0, 1.0], "stress_GPa": [-1.52, 0.0, 1.45], "volume_change_per_unit_strain": 0.56, "lowest_form": {"direction": ["[1 -1 0]", null, "[1 1 0]"], "change_in_formation_energy_meV": [41, 0, -78], "mean_distance_from_Zr_to_its_4_nearest_Ga_Å": [2.613, 2.617, 2.622]}, "saddle": {"direction": ["[1 1 0]", null, "[1 0 1]"], "change_in_formation_energy_meV": [35, 0, -136], "mean_distance_from_Zr_to_its_3_nearest_P_Å": [2.559, 2.558, 2.566]}, "barrier_eV": [1.467, 1.473, 1.414]}}, "run_times": ["r²SCAN relaxation and search for lower states of the perfect supercell, in the DFT code (256 atoms): 176 s on 32 vCPUs (AMD EPYC).", "r²SCAN relaxation and search for lower states, in the DFT code (257 atoms): 510 s on 32 vCPUs (AMD EPYC 9755).", "r²SCAN relaxations and searches for lower states under strain of the perfect supercell, in the DFT code, 6 runs (256 atoms): 272 to 649 s each on 32 vCPUs (AMD EPYC).", "r²SCAN relaxations and searches for lower states under strain, in the DFT code (257 atoms): 4,266 s on 32 vCPUs (Intel Xeon 6975P-C).", "r²SCAN saddle search and search for lower states, in the DFT code (257 atoms): 5,905 s on 32 vCPUs (Intel Xeon Platinum 8488C).", "r²SCAN saddle searches and searches for lower states under strain, in the DFT code (257 atoms): 5,485 s on 32 vCPUs (Intel Xeon 6975P-C).", "HSE06 relaxation and search for lower states of the perfect supercell, in the DFT code (256 atoms): 56 s on one H200.", "HSE06 relaxation and search for lower states, in the DFT code (257 atoms): 81 s on one H100.", "HSE06 saddle search and search for lower states, in the DFT code (257 atoms): 163 s on one H100.", "PBEsol relaxation and search for lower states of the perfect supercell, in the DFT code (256 atoms): 196 s on 16 vCPUs (AMD EPYC).", "PBEsol relaxation and search for lower states, in the DFT code (257 atoms): 552 s on 16 vCPUs (Intel Xeon 6975P-C).", "PBEsol saddle search and search for lower states, in the DFT code (257 atoms): 6,971 s on 16 vCPUs (Intel Xeon Platinum 8488C)."]}